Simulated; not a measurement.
{"formula": "Hf4AlSnC2", "space_group": "P-6m2", "property": "electron–phonon coupling and superconductivity", "method": {"name": "Harmonic phonons and their coupling to the electrons by linear response in PBEsol, with spin–orbit coupling, and then the isotropic Eliashberg equations, with an assumed μ* of 0.13, the conventional value (arXiv:cond-mat/9604124), which we take at the phonons' root mean square energy", "program": "dft", "known_error": "In our tests on 11 heavy superconductors it gave 0.4 to 3.4 times the measured transition temperatures, and typically 0.8 times."}, "notes": ["The mesh of phonons stands for a supercell 13 Å wide. The electrons' smearing of 0.4 eV, with which the phonons were calculated, can hide a weak charge-density wave. For the sums over the Fermi surface, the phonons and their coupling were interpolated onto a much denser mesh.", "With an eighth of the points on the mesh for the Fermi surface, λ comes out within 1%. The full mesh's density of states is within 3% of the converged one. The phonons' own mesh wasn't refined. At q = (0, 0, 0.5) and q = (0.5, 0, 0.5) in the reciprocal axes of the cell that is given, where a distortion would double the primitive cell, the phonons are merely interpolated, so an instability there could be missed.", "A transition temperature of zero means that none was found down to 0.1 K.", "It's in PBEsol since we don't run r²SCAN's linear response with spin–orbit coupling."], "caution": "Some of these results are doubtful; see the notes after them.", "values": {"electron_phonon_coupling_lambda": 0.25, "lambda_by_the_element_that_moves": {"Hf": 0.14, "Al": 0.03, "Sn": 0.04, "C": 0.03}, "three_lowest_branches_share_of_lambda_percent": 20, "most_strongly_coupled_share_of_the_zone_that_gives_half_of_lambda_percent": 42, "superconducting_temperature_K": 0.0, "superconducting_temperature_at_other_mu_star_K": {"0.10": 0, "0.16": 0}, "superconducting_temperature_anisotropic_K": 0.0, "sommerfeld_coefficient_with_phonon_enhancement_mJ_per_K2_per_mol_of_formula_units": 6.9, "states_of_both_spins_at_fermi_level_per_eV_per_atom": 0.29, "plasma_energy_eV": 4.0, "root_mean_square_fermi_speed_1e6_m_per_s": 0.59, "coupling_weighted_logarithmic_mean_phonon_energy_meV": 20, "coupling_weighted_root_mean_square_phonon_energy_meV": 30, "lambda_times_mean_square_phonon_energy_meV2": 230, "phonon_energy_below_which_half_of_lambda_lies_meV": 18, "highest_phonon_energy_meV": 79}, "structure": {"cell": {"a": 3.299, "c": 14.359}, "sites": [["Hf", "2g", 0, 0, 0.3329], ["Hf", "2h", "1/3", "2/3", 0.1608], ["Al", "1a", 0, 0, 0], ["Sn", "1d", "1/3", "2/3", 0.5], ["C", "2i", "2/3", "1/3", 0.2478]], "relaxed_in": "r²SCAN", "starting_structure": "a calculated one from the Open Quantum Materials Database"}, "ground_state": {"method": "r²SCAN", "program": "dft", "energy_above_hull_meV_per_atom": 25, "magnetic_order": "none"}, "notes_on_the_results": {"notes": ["The values aren't for the structure given, but for the one to which it relaxes again in PBEsol without spin–orbit coupling, where its volume is 1.8% smaller."]}, "run_times": {"this_property": ["PBEsol single point, 2 runs (8 atoms): 6 s (98 k-points) and 16 s (900 k-points) on 4 vCPUs (Intel Xeon).", "PBEsol relaxation (8 atoms, 363 k-points, 5 steps): 13 s on 4 vCPUs (Intel Xeon).", "PBEsol+SOC DFPT electron–phonon coupling with its ground state, Boltzmann resistivity and Eliashberg equations (8 atoms, 432 k-points, 16-point q-mesh, 8,192-point fine k- and q-mesh): 81 min on 60 vCPUs (Intel Xeon).", "Together these used 81 vCPU-hours."]}}